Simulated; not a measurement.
{"formula": "SrAuScSe3", "space_group": "P2_1/m", "property": "phonon spectrum", "method": {"name": "harmonic phonons by finite displacements in r²SCAN", "program": "Our DFT code for the forces and phonopy 4.13 for the interpolation, with our own scripts for the force constants and sums", "known_error": "In our tests of r²SCAN, 11 of 136 crystals with a measured structure had an imaginary mode, and in 7 crystals whose lowest mode was at 20i to 73i cm⁻¹, VASP's lay within 9 cm⁻¹ of it."}, "notes": ["The force constants are from frozen waves at 8 distinct wavevectors, on a superlattice that is at least 8 Å across. The softest waves were calculated again with more k-points.", "The electrons are smeared by 0.15 eV, which weakens any anomaly that comes from the Fermi surface.", "The zone's boundary is listed only where a wave doubles the cell.", "In a metal an imaginary mode can depend on the functional: in our test on a compound without moments, one of about 70i cm⁻¹ in r²SCAN was a real 75 in PBEsol.", "The k-points can move a metal's low modes far: in our tests a denser mesh raised one by half in one metal, and made a large imaginary one real in another.", "A negative frequency is an imaginary one.", "Wavevectors q are in the reciprocal axes of the conventional cell.", "The values leave out spin–orbit coupling."], "caution": "Some of these results are doubtful; see the notes after them.", "values": {"has_imaginary_modes": true, "most_imaginary_frequency_cm-1": -15, "most_imaginary_at": "Γ", "highest_frequency_cm-1": 271, "optical_frequencies_at_gamma_cm-1": [-15, 30, 40, 56, 58, 58, 70, 72, 85, 97, 107, 110, 111, 113, 113, 126, 128, 131, 134, 139, 142, 145, 148, 159, 164, 168, 170, 171, 183, 209, 214, 244, 253], "frequencies_at_zone_boundary_cm-1": {"q = (0, 0, 1/2)": [-11, 28, 28, 33, 38, 41, 53, 59, 62, 71, 73, 75, 93, 106, 107, 112, 113, 127, 128, 130, 132, 134, 139, 144, 145, 146, 154, 163, 168, 170, 174, 183, 226, 234, 247, 255], "q = (0, 1/2, 0)": [8, 8, 41, 41, 62, 62, 74, 74, 93, 93, 101, 101, 110, 110, 119, 119, 120, 120, 133, 133, 149, 149, 152, 152, 158, 158, 165, 165, 179, 179, 185, 185, 204, 204, 238, 238], "q = (0, 1/2, 1/2)": [9, 9, 42, 42, 63, 63, 74, 74, 92, 92, 101, 101, 112, 112, 118, 118, 120, 120, 131, 131, 146, 146, 151, 151, 161, 161, 166, 166, 178, 178, 184, 184, 202, 202, 243, 243], "q = (1/2, 0, 0)": [12, 24, 28, 38, 56, 56, 64, 68, 69, 73, 73, 84, 93, 98, 98, 102, 119, 122, 122, 129, 132, 134, 143, 146, 149, 151, 157, 160, 166, 169, 174, 185, 212, 228, 249, 264], "q = (1/2, 0, 1/2)": [12, 15, 29, 36, 49, 58, 62, 63, 73, 78, 79, 84, 90, 100, 106, 111, 116, 120, 127, 128, 128, 137, 139, 140, 146, 146, 158, 158, 166, 169, 173, 191, 209, 217, 252, 271], "q = (1/2, 1/2, 0)": [14, 14, 40, 40, 62, 62, 75, 75, 94, 94, 103, 103, 112, 112, 120, 120, 122, 122, 137, 137, 148, 148, 154, 154, 157, 157, 164, 164, 178, 178, 183, 183, 200, 200, 234, 234], "q = (1/2, 1/2, 1/2)": [14, 14, 42, 42, 63, 63, 74, 74, 95, 95, 101, 101, 115, 115, 118, 118, 123, 123, 135, 135, 147, 147, 153, 153, 159, 159, 163, 163, 178, 178, 183, 183, 204, 204, 233, 233]}, "dispersion_cm-1": {"(ζ, 0, 0)": {"ζ = 0": [-15, 0, 0, 0, 30, 40, 56, 58, 58, 70, 72, 85, 97, 107, 110, 111, 113, 113, 126, 128, 131, 134, 139, 142, 145, 148, 159, 164, 169, 170, 171, 183, 209, 214, 244, 253], "ζ = 1/4*": [1, 18, 27, 32, 34, 50, 58, 59, 68, 73, 74, 86, 94, 99, 104, 105, 115, 121, 124, 129, 132, 139, 140, 145, 147, 149, 157, 162, 167, 169, 173, 182, 212, 218, 248, 259], "ζ = 1/2": [12, 24, 28, 38, 56, 56, 64, 68, 69, 73, 73, 84, 93, 98, 98, 102, 119, 122, 122, 129, 132, 134, 143, 146, 149, 151, 157, 160, 166, 169, 174, 185, 212, 228, 249, 264]}, "(0, ζ, 0)": {"ζ = 0": [-15, 0, 0, 0, 30, 40, 56, 58, 58, 70, 72, 85, 97, 107, 110, 111, 113, 113, 126, 128, 131, 134, 139, 142, 145, 148, 159, 164, 169, 170, 171, 183, 209, 214, 244, 253], "ζ = 1/4*": [-27, 26, 35, 37, 54, 63, 68, 73, 75, 87, 88, 97, 104, 106, 110, 115, 122, 124, 130, 130, 140, 140, 150, 150, 152, 157, 158, 164, 166, 175, 194, 194, 204, 212, 224, 230], "ζ = 1/2": [8, 8, 41, 41, 62, 62, 74, 74, 93, 93, 101, 101, 110, 110, 119, 119, 120, 120, 133, 133, 149, 149, 152, 152, 158, 158, 165, 165, 179, 179, 185, 185, 204, 204, 238, 238]}, "(0, 0, ζ)": {"ζ = 0": [-15, 0, 0, 0, 30, 40, 56, 58, 58, 70, 72, 85, 97, 107, 110, 111, 113, 113, 126, 128, 131, 134, 139, 142, 145, 148, 159, 164, 169, 170, 171, 183, 209, 214, 244, 253], "ζ = 1/4*": [-12, 15, 22, 30, 32, 37, 51, 57, 66, 66, 73, 82, 98, 107, 107, 112, 113, 118, 127, 129, 133, 134, 139, 143, 145, 147, 156, 163, 168, 170, 173, 181, 217, 225, 246, 253], "ζ = 1/2": [-11, 28, 28, 33, 38, 41, 53, 59, 62, 71, 73, 75, 93, 106, 107, 112, 113, 127, 128, 130, 132, 134, 139, 144, 145, 146, 154, 163, 168, 170, 174, 183, 226, 234, 247, 255]}}, "density_of_states": {"bin_width_cm-1": 20, "percent_of_modes": [1, 6, 5, 10, 8, 12, 13, 16, 10, 5, 5, 4, 2, 0], "percent_imaginary": 2.4}, "mean_frequency_cm-1": null, "zero_point_energy_meV_per_atom": null, "vibrational_entropy_J_per_K_mol_atoms": null, "isochoric_heat_capacity_J_per_K_mol_atoms": null}, "structure": {"cell": {"a": 8.034, "b": 4.033, "c": 9.32, "beta": 105.9}, "sites": [["Sr", "2e", 0.2157, 0.25, 0.2563], ["Au", "2e", 0.1138, 0.25, 0.5823], ["Sc", "2e", 0.6787, 0.25, 0.166], ["Se", "2e", 0.0946, 0.25, 0.8595], ["Se", "2e", 0.5617, 0.25, 0.8623], ["Se", "2e", 0.6982, 0.25, 0.4644]], "relaxed_in": "r²SCAN", "starting_structure": "a calculated one from the Open Quantum Materials Database"}, "ground_state": {"method": "r²SCAN", "program": "our DFT code", "energy_above_hull_meV_per_atom": 66, "magnetic_order": "none"}, "notes_on_the_results": {"notes": ["There are imaginary modes at 2 of the 8 wavevectors that were calculated. The lowest calculated mode is 15i cm⁻¹ at Γ. It has 62% of its kinetic energy on Au and 25% on Se, and moves the atoms mostly along b. Au moves furthest. So the crystal, as calculated, would probably distort at 0 K, unless zero-point motion prevents it. Heat can make such a structure stable, which harmonic phonons can't show. The interpolation between the waves goes down to 27i cm⁻¹, which may be its own error.", "The sums over the modes don't count as values, since they need every mode to be real. With every imaginary mode, which is 2.4% of all, taken as a real one of the same size, the sums over the zone give a mean frequency of 124 cm⁻¹, a zero-point energy of 23.1 meV per atom, and at 298 K an entropy of 42.1 and a heat capacity of 24.1 J/(K·mol of atoms).", "It's calculated as a metal, without LO–TO splitting, so if the real crystal has a gap, the top of each band of modes may be too low.", "The dispersion's lines are in the reciprocal axes of the conventional cell, and run from Γ up to the wave that doubles the primitive cell. A point with * is interpolated, which is least sure for the lowest branches, and can make a real mode imaginary. On a superlattice under 10 Å across, a low mode with * can be off by half or more, as one was in our test of HfVGe. A mode with * that lies below the lowest calculated one may be the interpolation's own error. Here the interpolation may well make the lowest modes too soft.", "The remaining notes are on the crystal's structure and ground state.", "In r²SCAN, a gap as narrow as this crystal's is often half the real one, or less."]}, "run_times": {"this_property": ["Our DFT code, r²SCAN single point, 194 runs: from 14 s (12 atoms, 240 k-points) to 3.8 min (24 atoms, 240 k-points) on 16 vCPUs, summing to 5.2 h.", "phonopy, phonon spectrum and thermal properties from given force constants (12 atoms): 2 s on 4 vCPUs (AMD EPYC).", "phonopy, phonon density of states from given force constants (12 atoms): 2 s on 4 vCPUs (AMD EPYC).", "phonopy, phonon dispersion from given force constants (12 atoms): 2 s on 4 vCPUs (AMD EPYC).", "Together these used 83 vCPU-hours."]}}